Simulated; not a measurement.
{"series": "On bare monoclinic HfO₂(-111), one Hf atom takes 4 of an anionic ligand", "what_changes": "the ligand", "about": "These values are gathered from the members' own records, and the series may have further members that aren't given here. A pair of members is compared in the methods that have both. The methods disagree on it if two put it in opposite orders, each by more than any stated margin, and it's otherwise too close to tell if one is within that margin. Signs are counted likewise. A percentage is null where the mean size is within the margin. Agreement between methods doesn't show that they're right.", "quantities": [{"quantity": "the energy to take up the last ligand from its acid, in eV", "methods_and_checks": ["A model of a step in thermal atomic layer etching. Materials and reagents are varied systematically, so this pair needn't be a known or workable etch. Each value is the energy of its equation's right side less the left, so a large positive one is a very unfavourable step. What isn't in square brackets is a gas. Each gas is the one written molecule, though some would condense or form dimers, as those of Al and Ga do strongly. Plane-wave PAW DFT, with no zero-point terms. Learned potentials proposed the structures, r²SCAN+rVV10 converged them, and any other method is a single point on those. RPBE has no dispersion term, so can put a state that dispersion binds, as it does a large adsorbed molecule, far too high. This sort missed our check against whether acetylacetone etches oxide powders continuously, a little or not at all, which tests only an order. Over 9 cases, the energy of an atom's whole removal from one flat face in r²SCAN+rVV10 put 7 of 20 like pairs (35%) in the measured order, where the mark was 75% and chance gives 50%. So these energies alone don't tell which oxides an acid etches. No other acid was tested. Split afterwards, 4 of 6 pairs of one valence were right, but only 3 of the other 14. The likely reason is that these energies lack the entropy of the gas that is used up, and so favour a metal that takes more ligands. With two or more ligands on the atom, one search alone can miss a far lower form. "], "members": [{"member": "CF₃COO", "note": "[Hf with 3 CF₃COO, 3 H] + CF₃COOH → [Hf with 4 CF₃COO, 4 H]. With 3 CF₃COO, 1 of the surface's own O has changed site. That state's energy includes this, on which the methods can differ much. With 3 CF₃COO, a ligand is mainly bonded to a neighbouring Hf atom. With 4 CF₃COO, 1 of the surface's own O has changed site. That state's energy includes this, on which the methods can differ much. With 4 CF₃COO, a ligand is mainly bonded to a neighbouring Hf atom. By a learned potential, the surface with 4 CF₃COO on its Hf atom and 4 H on its O atoms is metastable by about 1.7 eV.", "r²SCAN+rVV10": -1.17, "HSE06-D3(BJ)": -0.98, "RPBE": 0.46, "ωB97M-V": -1.16}, {"member": "CH₃COO", "note": "[Hf with 3 CH₃COO, 3 H] + CH₃COOH → [Hf with 4 CH₃COO, 4 H]. With 3 CH₃COO, 1 of the surface's own O has changed site. That state's energy includes this, on which the methods can differ much. With 3 CH₃COO, a ligand is mainly bonded to a neighbouring Hf atom. With 4 CH₃COO, 1 of the surface's own O has changed site. That state's energy includes this, on which the methods can differ much. By a learned potential, the surface with 4 CH₃COO on its Hf atom and 4 H on its O atoms is metastable by about 1.1 eV.", "r²SCAN+rVV10": -0.91, "HSE06-D3(BJ)": -0.77, "rev-vdW-DF2": -0.58, "ωB97M-V": -0.97}, {"member": "HCOO", "note": "No reliable value was found."}, {"member": "OCH₃", "note": "[Hf with 3 OCH₃, 3 H] + CH₃OH → [Hf with 4 OCH₃, 4 H]. With 3 OCH₃, 1 of the surface's own O has changed site. That state's energy includes this, on which the methods can differ much. With 3 OCH₃, a ligand is mainly bonded to a neighbouring Hf atom. With 4 OCH₃, 2 of the surface's own O have changed site. That state's energy includes this, on which the methods can differ much. By a learned potential, the surface with 4 OCH₃ on its Hf atom and 4 H on its O atoms is metastable by about 0.8 eV.", "r²SCAN+rVV10": -0.93, "HSE06-D3(BJ)": -0.84, "rev-vdW-DF2": -0.7, "RPBE": 0.33, "ωB97M-V": -0.76}, {"member": "OiPr", "note": "No reliable value was found."}, {"member": "SCH₃", "note": "[Hf with 3 SCH₃, 3 H] + CH₃SH → [Hf with 4 SCH₃, 4 H]. With 3 SCH₃, 2 of the surface's own O have changed site. That state's energy includes this, on which the methods can differ much. With 4 SCH₃, 1 of the surface's own O has changed site. That state's energy includes this, on which the methods can differ much. With 4 SCH₃, the Hf atom has moved 2.2 Å from its site, and is already partly removed. By a learned potential, the surface with 3 SCH₃ on its Hf atom and 3 H on its O atoms is metastable by about 1.3 eV.", "r²SCAN+rVV10": -0.62, "HSE06-D3(BJ)": -0.71, "rev-vdW-DF2": -0.67, "ωB97M-V": -0.57}, {"member": "acac", "note": "[Hf with 3 acac, 3 H] + Hacac → [Hf with 4 acac, 4 H]. With 3 acac, 1 proton lies under the surface, and no way there was calculated. So that state's energy isn't that of binding on top. With 4 acac, 1 proton lies under the surface, and no way there was calculated. So that state's energy isn't that of binding on top. With 4 acac, the Hf atom has moved 4.2 Å from its site, and is already partly removed. acac is acetylacetonate. By a learned potential, the surface with 3 acac on its Hf atom and 3 H on its O atoms is metastable by about 1.5 eV. Its own record lists a doubt.", "r²SCAN+rVV10": -1.32, "HSE06-D3(BJ)": -1.37, "rev-vdW-DF2": -1.12, "ωB97M-V": -1.42}, {"member": "hfac", "note": "[Hf with 3 hfac, 3 H] + Hhfac → [Hf with 4 hfac, 4 H]. With 3 hfac, 1 proton lies under the surface, and no way there was calculated. So that state's energy isn't that of binding on top. With 3 hfac, a ligand is mainly bonded to a neighbouring Hf atom. With 4 hfac, 1 proton lies under the surface, and no way there was calculated. So that state's energy isn't that of binding on top. With 4 hfac, the Hf atom has moved 4.2 Å from its site, and is already partly removed. hfac is hexafluoroacetylacetonate. By a learned potential, the surface with 3 hfac on its Hf atom and 3 H on its O atoms is metastable by about 1.7 eV. Its own record lists a doubt.", "r²SCAN+rVV10": -1.63, "HSE06-D3(BJ)": -1.18, "rev-vdW-DF2": -1.2, "RPBE": 0.67, "ωB97M-V": -1.63}, {"member": "tfac", "note": "[Hf with 3 tfac, 3 H] + Htfac → [Hf with 4 tfac, 4 H]. With 3 tfac, 1 proton lies under the surface, and no way there was calculated. So that state's energy isn't that of binding on top. With 4 tfac, the Hf atom has moved 4.2 Å from its site, and is already partly removed. tfac is trifluoroacetylacetonate. By a learned potential, the surface with 3 tfac on its Hf atom and 3 H on its O atoms is metastable by about 2.1 eV. Its own record lists a doubt.", "r²SCAN+rVV10": -1.59, "HSE06-D3(BJ)": -1.64, "rev-vdW-DF2": -1.43, "ωB97M-V": -1.73}]}, {"quantity": "the energy for the atom to leave with its ligands, in eV", "methods_and_checks": ["A model of a step in thermal atomic layer etching. Materials and reagents are varied systematically, so this pair needn't be a known or workable etch. Each value is the energy of its equation's right side less the left, so a large positive one is a very unfavourable step. What isn't in square brackets is a gas. Each gas is the one written molecule, though some would condense or form dimers, as those of Al and Ga do strongly. Plane-wave PAW DFT, with no zero-point terms. Learned potentials proposed the structures, r²SCAN+rVV10 converged them, and any other method is a single point on those. RPBE has no dispersion term, so can put a state that dispersion binds, as it does a large adsorbed molecule, far too high. This sort missed our check against whether acetylacetone etches oxide powders continuously, a little or not at all, which tests only an order. Over 9 cases, the energy of an atom's whole removal from one flat face in r²SCAN+rVV10 put 7 of 20 like pairs (35%) in the measured order, where the mark was 75% and chance gives 50%. So these energies alone don't tell which oxides an acid etches. No other acid was tested. Split afterwards, 4 of 6 pairs of one valence were right, but only 3 of the other 14. The likely reason is that these energies lack the entropy of the gas that is used up, and so favour a metal that takes more ligands. With two or more ligands on the atom, one search alone can miss a far lower form. "], "members": [{"member": "CF₃COO", "note": "[Hf with 4 CF₃COO, 4 H] → [vacancy, 4 H] + Hf(CF₃COO)₄. With 4 CF₃COO, 1 of the surface's own O has changed site. That state's energy includes this, on which the methods can differ much. With 4 CF₃COO, a ligand is mainly bonded to a neighbouring Hf atom. By a learned potential, the surface with 4 CF₃COO on its Hf atom and 4 H on its O atoms is metastable by about 1.7 eV.", "r²SCAN+rVV10": 6.79, "HSE06-D3(BJ)": 6.6, "rev-vdW-DF2": 5.54, "RPBE": 1.26, "ωB97M-V": 7.2}, {"member": "CH₃COO", "note": "[Hf with 4 CH₃COO, 4 H] → [vacancy, 4 H] + Hf(CH₃COO)₄. With 4 CH₃COO, 1 of the surface's own O has changed site. That state's energy includes this, on which the methods can differ much. By a learned potential, the surface with 4 CH₃COO on its Hf atom and 4 H on its O atoms is metastable by about 1.1 eV.", "r²SCAN+rVV10": 5.87, "HSE06-D3(BJ)": 5.91, "rev-vdW-DF2": 4.82, "ωB97M-V": 6.32}, {"member": "HCOO", "note": "[Hf with 4 HCOO, 4 H] → [vacancy, 4 H] + Hf(HCOO)₄. With 4 HCOO, 2 of the surface's own O have changed site. That state's energy includes this, on which the methods can differ much. With 4 HCOO, a ligand is mainly bonded to a neighbouring Hf atom. By a learned potential, the surface with 4 HCOO on its Hf atom and 4 H on its O atoms is metastable by about 0.9 eV.", "r²SCAN+rVV10": 5.94, "HSE06-D3(BJ)": 5.98, "rev-vdW-DF2": 4.91, "ωB97M-V": 6.16}, {"member": "OCH₃", "note": "[Hf with 4 OCH₃, 4 H] → [vacancy, 4 H] + Hf(OCH₃)₄. With 4 OCH₃, 2 of the surface's own O have changed site. That state's energy includes this, on which the methods can differ much. By a learned potential, the surface with 4 OCH₃ on its Hf atom and 4 H on its O atoms is metastable by about 0.8 eV.", "r²SCAN+rVV10": 4.94, "HSE06-D3(BJ)": 4.74, "rev-vdW-DF2": 3.94, "RPBE": 0.33, "ωB97M-V": 5.13}, {"member": "OiPr", "note": "[Hf with 4 OiPr, 4 H] → [vacancy, 4 H] + Hf(OiPr)₄. With 4 OiPr, the Hf atom has moved 2.4 Å from its site, and is already partly removed. Its own record lists a doubt.", "r²SCAN+rVV10": 4.66, "HSE06-D3(BJ)": 4.73, "rev-vdW-DF2": 3.87, "RPBE": 0.31, "ωB97M-V": 4.88}, {"member": "SCH₃", "note": "[Hf with 4 SCH₃, 4 H] → [vacancy, 4 H] + Hf(SCH₃)₄. With 4 SCH₃, 1 of the surface's own O has changed site. That state's energy includes this, on which the methods can differ much. With 4 SCH₃, the Hf atom has moved 2.2 Å from its site, and is already partly removed.", "r²SCAN+rVV10": 5.16, "HSE06-D3(BJ)": 5.63, "rev-vdW-DF2": 4.48, "RPBE": 1.71, "ωB97M-V": 5.5}, {"member": "acac", "note": "[Hf with 4 acac, 4 H] → [vacancy, 4 H] + Hf(acac)₄. With 4 acac, 1 proton lies under the surface, and no way there was calculated. So that state's energy isn't that of binding on top. With 4 acac, the Hf atom has moved 4.2 Å from its site, and is already partly removed. By a learned potential, the surface with 4 acac on its Hf atom and 4 H on its O atoms is metastable by about 1.0 eV. Its own record lists a doubt.", "r²SCAN+rVV10": 4.48, "HSE06-D3(BJ)": 4.81, "rev-vdW-DF2": 3.64, "ωB97M-V": 4.82}, {"member": "hfac", "note": "[Hf with 4 hfac, 4 H] → [vacancy, 4 H] + Hf(hfac)₄. With 4 hfac, 1 proton lies under the surface, and no way there was calculated. So that state's energy isn't that of binding on top. With 4 hfac, the Hf atom has moved 4.2 Å from its site, and is already partly removed. Its own record lists a doubt.", "r²SCAN+rVV10": 4.43, "HSE06-D3(BJ)": 3.86, "rev-vdW-DF2": 3.1, "RPBE": -2.13, "ωB97M-V": 4.55}, {"member": "tfac", "note": "[Hf with 4 tfac, 4 H] → [vacancy, 4 H] + Hf(tfac)₄. With 4 tfac, the Hf atom has moved 4.2 Å from its site, and is already partly removed. Its own record lists a doubt.", "r²SCAN+rVV10": 4.63, "HSE06-D3(BJ)": 4.7, "rev-vdW-DF2": 3.65, "RPBE": -0.89, "ωB97M-V": 4.96}]}, {"quantity": "the energy of the whole removal from this site, in eV", "methods_and_checks": ["A model of a step in thermal atomic layer etching. Materials and reagents are varied systematically, so this pair needn't be a known or workable etch. Each value is the energy of its equation's right side less the left, so a large positive one is a very unfavourable step. What isn't in square brackets is a gas. Each gas is the one written molecule, though some would condense or form dimers, as those of Al and Ga do strongly. Plane-wave PAW DFT, with no zero-point terms. Learned potentials proposed the structures, r²SCAN+rVV10 converged them, and any other method is a single point on those. RPBE has no dispersion term, so can put a state that dispersion binds, as it does a large adsorbed molecule, far too high. This sort missed our check against whether acetylacetone etches oxide powders continuously, a little or not at all, which tests only an order. Over 9 cases, the energy of an atom's whole removal from one flat face in r²SCAN+rVV10 put 7 of 20 like pairs (35%) in the measured order, where the mark was 75% and chance gives 50%. So these energies alone don't tell which oxides an acid etches. No other acid was tested. Split afterwards, 4 of 6 pairs of one valence were right, but only 3 of the other 14. The likely reason is that these energies lack the entropy of the gas that is used up, and so favour a metal that takes more ligands. With two or more ligands on the atom, one search alone can miss a far lower form. "], "members": [{"member": "CF₃COO", "note": "[surface] + 4 CF₃COOH → [vacancy, 4 H] + Hf(CF₃COO)₄.", "r²SCAN+rVV10": -1.86, "HSE06-D3(BJ)": -1.35, "rev-vdW-DF2": -1.52, "RPBE": -1.0, "ωB97M-V": -1.69}, {"member": "CH₃COO", "note": "[surface] + 4 CH₃COOH → [vacancy, 4 H] + Hf(CH₃COO)₄.", "r²SCAN+rVV10": -2.25, "HSE06-D3(BJ)": -1.74, "rev-vdW-DF2": -1.9, "RPBE": -1.33, "ωB97M-V": -2.09}, {"member": "HCOO", "note": "[surface] + 4 HCOOH → [vacancy, 4 H] + Hf(HCOO)₄.", "r²SCAN+rVV10": -1.9, "HSE06-D3(BJ)": -1.37, "rev-vdW-DF2": -1.52, "RPBE": -1.03, "ωB97M-V": -1.74}, {"member": "OCH₃", "note": "[surface] + 4 CH₃OH → [vacancy, 4 H] + Hf(OCH₃)₄.", "r²SCAN+rVV10": -0.6, "HSE06-D3(BJ)": -0.4, "rev-vdW-DF2": -0.66, "RPBE": -0.64, "ωB97M-V": -0.44}, {"member": "OiPr", "note": "[surface] + 4 iPrOH → [vacancy, 4 H] + Hf(OiPr)₄. Its own record lists a doubt.", "r²SCAN+rVV10": -0.72, "HSE06-D3(BJ)": -0.56, "rev-vdW-DF2": -0.77, "RPBE": -0.52, "ωB97M-V": -0.58}, {"member": "SCH₃", "note": "[surface] + 4 CH₃SH → [vacancy, 4 H] + Hf(SCH₃)₄.", "r²SCAN+rVV10": 1.13, "HSE06-D3(BJ)": 1.14, "rev-vdW-DF2": 1.14, "RPBE": 1.24, "ωB97M-V": 1.49}, {"member": "acac", "note": "[surface] + 4 Hacac → [vacancy, 4 H] + Hf(acac)₄. Its own record lists a doubt.", "r²SCAN+rVV10": -2.53, "HSE06-D3(BJ)": -2.04, "rev-vdW-DF2": -2.09, "RPBE": -0.85, "ωB97M-V": -2.66}, {"member": "hfac", "note": "[surface] + 4 Hhfac → [vacancy, 4 H] + Hf(hfac)₄. Its own record lists a doubt.", "r²SCAN+rVV10": -3.21, "HSE06-D3(BJ)": -2.63, "rev-vdW-DF2": -2.74, "RPBE": -1.43, "ωB97M-V": -3.19}, {"member": "tfac", "note": "[surface] + 4 Htfac → [vacancy, 4 H] + Hf(tfac)₄. Its own record lists a doubt.", "r²SCAN+rVV10": -2.84, "HSE06-D3(BJ)": -2.31, "rev-vdW-DF2": -2.36, "RPBE": -1.06, "ωB97M-V": -2.97}], "agreement": {"margin": 0.03, "all methods but RPBE": {"on_each_member's_sign": {"agree": 9, "disagree": 0}, "on_each_pair's_order": {"agree": 35, "disagree": 0, "too_close_to_tell": 1}}, "all methods": {"on_each_member's_sign": {"agree": 9, "disagree": 0}, "on_each_pair's_order": {"agree": 29, "disagree": 5, "too_close_to_tell": 2}}, "HSE06-D3(BJ) against r²SCAN+rVV10": {"on_each_member's_sign": {"agree": 9, "disagree": 0}, "on_each_pair's_order": {"agree": 35, "disagree": 0, "too_close_to_tell": 1}, "mean_difference": 0.391, "mean_absolute_difference_as_percent_of_the_mean_size": 20.7, "mean_absolute_difference_in_changes_between_members_as_percent_of_their_mean_size": 14.5}, "rev-vdW-DF2 against r²SCAN+rVV10": {"on_each_member's_sign": {"agree": 9, "disagree": 0}, "on_each_pair's_order": {"agree": 35, "disagree": 0, "too_close_to_tell": 1}, "mean_difference": 0.262, "mean_absolute_difference_as_percent_of_the_mean_size": 15.1, "mean_absolute_difference_in_changes_between_members_as_percent_of_their_mean_size": 16.4}, "ωB97M-V against r²SCAN+rVV10": {"on_each_member's_sign": {"agree": 9, "disagree": 0}, "on_each_pair's_order": {"agree": 36, "disagree": 0}, "mean_difference": 0.101, "mean_absolute_difference_as_percent_of_the_mean_size": 8.4, "mean_absolute_difference_in_changes_between_members_as_percent_of_their_mean_size": 11.2}, "RPBE against r²SCAN+rVV10": {"on_each_member's_sign": {"agree": 9, "disagree": 0}, "on_each_pair's_order": {"agree": 29, "disagree": 5, "too_close_to_tell": 2}, "mean_difference": 0.907, "mean_absolute_difference_as_percent_of_the_mean_size": 48.4, "mean_absolute_difference_in_changes_between_members_as_percent_of_their_mean_size": 54.5}}}, {"quantity": "the energy of the whole removal from the bulk crystal, in eV", "methods_and_checks": ["A model of a step in thermal atomic layer etching. Materials and reagents are varied systematically, so this pair needn't be a known or workable etch. Each value is the energy of its equation's right side less the left, so a large positive one is a very unfavourable step. What isn't in square brackets is a gas. Each gas is the one written molecule, though some would condense or form dimers, as those of Al and Ga do strongly. Plane-wave PAW DFT, with no zero-point terms. Learned potentials proposed the structures, r²SCAN+rVV10 converged them, and any other method is a single point on those. RPBE has no dispersion term, so can put a state that dispersion binds, as it does a large adsorbed molecule, far too high. This sort missed our check against whether acetylacetone etches oxide powders continuously, a little or not at all, which tests only an order. Over 9 cases, the energy of an atom's whole removal from one flat face in r²SCAN+rVV10 put 7 of 20 like pairs (35%) in the measured order, where the mark was 75% and chance gives 50%. So these energies alone don't tell which oxides an acid etches. No other acid was tested. Split afterwards, 4 of 6 pairs of one valence were right, but only 3 of the other 14. The likely reason is that these energies lack the entropy of the gas that is used up, and so favour a metal that takes more ligands. With two or more ligands on the atom, one search alone can miss a far lower form. "], "members": [{"member": "CF₃COO", "note": "[Hf's share of the crystal] + 4 CF₃COOH → Hf(CF₃COO)₄ + 2 H₂O.", "r²SCAN+rVV10": 0.64, "HSE06-D3(BJ)": 1.01, "rev-vdW-DF2": 0.65, "RPBE": 0.32, "ωB97M-V": 0.76}, {"member": "CH₃COO", "note": "[Hf's share of the crystal] + 4 CH₃COOH → Hf(CH₃COO)₄ + 2 H₂O.", "HSE06-D3(BJ)": 0.61, "rev-vdW-DF2": 0.27, "RPBE": -0.01, "ωB97M-V": 0.36}, {"member": "HCOO", "note": "[Hf's share of the crystal] + 4 HCOOH → Hf(HCOO)₄ + 2 H₂O.", "r²SCAN+rVV10": 0.61, "HSE06-D3(BJ)": 0.99, "rev-vdW-DF2": 0.65, "RPBE": 0.3, "ωB97M-V": 0.71}, {"member": "OCH₃", "note": "[Hf's share of the crystal] + 4 CH₃OH → Hf(OCH₃)₄ + 2 H₂O.", "r²SCAN+rVV10": 1.9, "HSE06-D3(BJ)": 1.96, "rev-vdW-DF2": 1.51, "RPBE": 0.69, "ωB97M-V": 2.01}, {"member": "OiPr", "note": "[Hf's share of the crystal] + 4 iPrOH → Hf(OiPr)₄ + 2 H₂O. Its own record lists a doubt.", "r²SCAN+rVV10": 1.79, "HSE06-D3(BJ)": 1.8, "rev-vdW-DF2": 1.4, "RPBE": 0.8, "ωB97M-V": 1.87}, {"member": "SCH₃", "note": "[Hf's share of the crystal] + 4 CH₃SH → Hf(SCH₃)₄ + 2 H₂O.", "r²SCAN+rVV10": 3.64, "HSE06-D3(BJ)": 3.5, "rev-vdW-DF2": 3.31, "RPBE": 2.56, "ωB97M-V": 3.94}, {"member": "acac", "note": "[Hf's share of the crystal] + 4 Hacac → Hf(acac)₄ + 2 H₂O. Its own record lists a doubt.", "r²SCAN+rVV10": -0.03, "HSE06-D3(BJ)": 0.32, "rev-vdW-DF2": 0.08, "RPBE": 0.47, "ωB97M-V": -0.21}, {"member": "hfac", "note": "[Hf's share of the crystal] + 4 Hhfac → Hf(hfac)₄ + 2 H₂O. Its own record lists a doubt.", "r²SCAN+rVV10": -0.71, "HSE06-D3(BJ)": -0.27, "rev-vdW-DF2": -0.57, "RPBE": -0.11, "ωB97M-V": -0.74}, {"member": "tfac", "note": "[Hf's share of the crystal] + 4 Htfac → Hf(tfac)₄ + 2 H₂O. Its own record lists a doubt.", "r²SCAN+rVV10": -0.33, "HSE06-D3(BJ)": 0.04, "rev-vdW-DF2": -0.19, "RPBE": 0.26, "ωB97M-V": -0.52}]}]}